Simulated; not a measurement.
{"series": "A molecule breaks one of a surface atom's bonds (the etchant: H₂O; the proton's relay: none; the surface: Si₀.₅Ge₀.₅(100)-(2×1), with one H on each dimer atom; the site: 2; the atom's end groups: (OH)₂; the atom's bonds to the solid: 2; the earlier steps: 1 × H₂O; the kind of bond: one to the solid)", "what_changes": "the bond", "about": "These values are gathered from the members' own records, and the series may have further members that aren't given here. A pair of members is compared in the methods that have both. The methods disagree on it if two put it in opposite orders, each by more than any stated margin, and it's otherwise too close to tell if one is within that margin. Signs are counted likewise. A percentage is null where the mean size is within the margin. Agreement between methods doesn't show that they're right.", "quantities": [{"quantity": "the barrier from the lowest earlier minimum on the surface to the saddle, in eV", "methods_and_checks": ["Plane-wave PAW DFT on slabs in VASP 6.6.1, with no zero-point terms. A learned potential proposed the structures, r²SCAN+rVV10 converged them, and any other method is a single point on those. Where 17 saddles from the same search were set against experiments, mostly for small molecules on silicon and metals, r²SCAN+rVV10's energy from the gas was off by 0.38 eV on average (70% of their mean size), and too low in 16. Against seven measured activation energies of eliminations from silanes, halodisilanes and germanes in the gas, r²SCAN+rVV10 with zero-point terms was off by 0.18 eV on average (8%), and missed our mark on the changes between like reactions (0.28 eV off, or about 100% of their mean size). On those molecules ωB97M-V (7%) and CCSD(T) (5%) met our marks. The highest step of one atom's removal didn't predict the measured activation energies of eight whole etches of Si and SiO₂, and missed our mark. Three of those, all by halogens or their atoms, had a stage for which no path to a stable product was found, and the other five were off by 0.8 eV on average (about 80%). These checks, and any counts of repeated searches, are from calculations in our DFT code, another code. The quickest 26 of 28 steps that were searched afresh in both codes had the same sort of outcome, though in one a search found only a part of the path. Their r²SCAN+rVV10 barriers and other energies differed by a mean 0.018 eV (under 2%), and by at most 0.05 eV but for two reaction energies (0.13 and 0.28 eV), whose searches probably found different products. The other 2 weren't compared. RPBE has no dispersion term, so can put a state that dispersion binds, as it does a large adsorbed molecule, far too high. The methods' agreement is therefore also counted without it. A value “on a cluster” is a hybrid's on the slab, corrected to the named method on a cluster that is cut from it, and so isn't independent of that hybrid's."], "members": [{"member": "to *Ge (a back bond)", "note": "Its own record lists a doubt.", "r²SCAN+rVV10": 1.11, "HSE06-D3(BJ)": 1.15, "rev-vdW-DF2": 1.07, "RPBE": 1.31, "ωB97M-V on a cluster": 1.14}, {"member": "to *Si (a back bond)", "note": "Its own record lists a doubt.", "r²SCAN+rVV10": 1.31, "CCSD(T) on a cluster": 1.41, "HSE06-D3(BJ)": 1.3, "rev-vdW-DF2": 1.28, "RPBE": 1.46, "ωB97M-V on a cluster": 1.31}], "agreement": {"margin": 0.03, "all methods but RPBE and ωB97M-V on a cluster and CCSD(T) on a cluster": {"on_each_member's_sign": {"agree": 2, "disagree": 0}, "on_each_pair's_order": {"agree": 1, "disagree": 0}}, "all methods": {"on_each_member's_sign": {"agree": 2, "disagree": 0}, "on_each_pair's_order": {"agree": 1, "disagree": 0}}, "HSE06-D3(BJ) against r²SCAN+rVV10": {"on_each_member's_sign": {"agree": 2, "disagree": 0}, "on_each_pair's_order": {"agree": 1, "disagree": 0}, "mean_difference": 0.015, "mean_absolute_difference_as_percent_of_the_mean_size": 2.1, "mean_absolute_difference_in_changes_between_members_as_percent_of_their_mean_size": 25.0}, "rev-vdW-DF2 against r²SCAN+rVV10": {"on_each_member's_sign": {"agree": 2, "disagree": 0}, "on_each_pair's_order": {"agree": 1, "disagree": 0}, "mean_difference": -0.035, "mean_absolute_difference_as_percent_of_the_mean_size": 2.9, "mean_absolute_difference_in_changes_between_members_as_percent_of_their_mean_size": 5.0}, "RPBE against r²SCAN+rVV10": {"on_each_member's_sign": {"agree": 2, "disagree": 0}, "on_each_pair's_order": {"agree": 1, "disagree": 0}, "mean_difference": 0.175, "mean_absolute_difference_as_percent_of_the_mean_size": 14.5, "mean_absolute_difference_in_changes_between_members_as_percent_of_their_mean_size": 25.0}, "ωB97M-V on a cluster against r²SCAN+rVV10": {"on_each_member's_sign": {"agree": 2, "disagree": 0}, "on_each_pair's_order": {"agree": 1, "disagree": 0}, "mean_difference": 0.015, "mean_absolute_difference_as_percent_of_the_mean_size": 1.2, "mean_absolute_difference_in_changes_between_members_as_percent_of_their_mean_size": 15.0}}}, {"quantity": "the largest rise on the whole way from the reactants to the products, any desorption included, in eV", "methods_and_checks": ["Plane-wave PAW DFT on slabs in VASP 6.6.1, with no zero-point terms. A learned potential proposed the structures, r²SCAN+rVV10 converged them, and any other method is a single point on those. Where 17 saddles from the same search were set against experiments, mostly for small molecules on silicon and metals, r²SCAN+rVV10's energy from the gas was off by 0.38 eV on average (70% of their mean size), and too low in 16. Against seven measured activation energies of eliminations from silanes, halodisilanes and germanes in the gas, r²SCAN+rVV10 with zero-point terms was off by 0.18 eV on average (8%), and missed our mark on the changes between like reactions (0.28 eV off, or about 100% of their mean size). On those molecules ωB97M-V (7%) and CCSD(T) (5%) met our marks. The highest step of one atom's removal didn't predict the measured activation energies of eight whole etches of Si and SiO₂, and missed our mark. Three of those, all by halogens or their atoms, had a stage for which no path to a stable product was found, and the other five were off by 0.8 eV on average (about 80%). These checks, and any counts of repeated searches, are from calculations in our DFT code, another code. The quickest 26 of 28 steps that were searched afresh in both codes had the same sort of outcome, though in one a search found only a part of the path. Their r²SCAN+rVV10 barriers and other energies differed by a mean 0.018 eV (under 2%), and by at most 0.05 eV but for two reaction energies (0.13 and 0.28 eV), whose searches probably found different products. The other 2 weren't compared. RPBE has no dispersion term, so can put a state that dispersion binds, as it does a large adsorbed molecule, far too high. The methods' agreement is therefore also counted without it. A value “on a cluster” is a hybrid's on the slab, corrected to the named method on a cluster that is cut from it, and so isn't independent of that hybrid's."], "members": [{"member": "to *Ge (a back bond)", "note": "Its own record lists a doubt.", "r²SCAN+rVV10": 1.11, "HSE06-D3(BJ)": 1.15, "rev-vdW-DF2": 1.07, "RPBE": 1.31, "ωB97M-V on a cluster": 1.14}, {"member": "to *Si (a back bond)", "note": "Its own record lists a doubt.", "r²SCAN+rVV10": 1.31, "CCSD(T) on a cluster": 1.41, "HSE06-D3(BJ)": 1.3, "rev-vdW-DF2": 1.28, "RPBE": 1.46, "ωB97M-V on a cluster": 1.31}], "agreement": {"margin": 0.03, "all methods but RPBE and ωB97M-V on a cluster and CCSD(T) on a cluster": {"on_each_member's_sign": {"agree": 2, "disagree": 0}, "on_each_pair's_order": {"agree": 1, "disagree": 0}}, "all methods": {"on_each_member's_sign": {"agree": 2, "disagree": 0}, "on_each_pair's_order": {"agree": 1, "disagree": 0}}, "HSE06-D3(BJ) against r²SCAN+rVV10": {"on_each_member's_sign": {"agree": 2, "disagree": 0}, "on_each_pair's_order": {"agree": 1, "disagree": 0}, "mean_difference": 0.015, "mean_absolute_difference_as_percent_of_the_mean_size": 2.1, "mean_absolute_difference_in_changes_between_members_as_percent_of_their_mean_size": 25.0}, "rev-vdW-DF2 against r²SCAN+rVV10": {"on_each_member's_sign": {"agree": 2, "disagree": 0}, "on_each_pair's_order": {"agree": 1, "disagree": 0}, "mean_difference": -0.035, "mean_absolute_difference_as_percent_of_the_mean_size": 2.9, "mean_absolute_difference_in_changes_between_members_as_percent_of_their_mean_size": 5.0}, "RPBE against r²SCAN+rVV10": {"on_each_member's_sign": {"agree": 2, "disagree": 0}, "on_each_pair's_order": {"agree": 1, "disagree": 0}, "mean_difference": 0.175, "mean_absolute_difference_as_percent_of_the_mean_size": 14.5, "mean_absolute_difference_in_changes_between_members_as_percent_of_their_mean_size": 25.0}, "ωB97M-V on a cluster against r²SCAN+rVV10": {"on_each_member's_sign": {"agree": 2, "disagree": 0}, "on_each_pair's_order": {"agree": 1, "disagree": 0}, "mean_difference": 0.015, "mean_absolute_difference_as_percent_of_the_mean_size": 1.2, "mean_absolute_difference_in_changes_between_members_as_percent_of_their_mean_size": 15.0}}}, {"quantity": "the saddle's energy from the gas, in eV", "methods_and_checks": ["Plane-wave PAW DFT on slabs in VASP 6.6.1, with no zero-point terms. A learned potential proposed the structures, r²SCAN+rVV10 converged them, and any other method is a single point on those. Where 17 saddles from the same search were set against experiments, mostly for small molecules on silicon and metals, r²SCAN+rVV10's energy from the gas was off by 0.38 eV on average (70% of their mean size), and too low in 16. Against seven measured activation energies of eliminations from silanes, halodisilanes and germanes in the gas, r²SCAN+rVV10 with zero-point terms was off by 0.18 eV on average (8%), and missed our mark on the changes between like reactions (0.28 eV off, or about 100% of their mean size). On those molecules ωB97M-V (7%) and CCSD(T) (5%) met our marks. The highest step of one atom's removal didn't predict the measured activation energies of eight whole etches of Si and SiO₂, and missed our mark. Three of those, all by halogens or their atoms, had a stage for which no path to a stable product was found, and the other five were off by 0.8 eV on average (about 80%). These checks, and any counts of repeated searches, are from calculations in our DFT code, another code. The quickest 26 of 28 steps that were searched afresh in both codes had the same sort of outcome, though in one a search found only a part of the path. Their r²SCAN+rVV10 barriers and other energies differed by a mean 0.018 eV (under 2%), and by at most 0.05 eV but for two reaction energies (0.13 and 0.28 eV), whose searches probably found different products. The other 2 weren't compared. RPBE has no dispersion term, so can put a state that dispersion binds, as it does a large adsorbed molecule, far too high. The methods' agreement is therefore also counted without it. A value “on a cluster” is a hybrid's on the slab, corrected to the named method on a cluster that is cut from it, and so isn't independent of that hybrid's."], "members": [{"member": "to *Ge (a back bond)", "note": "Its own record lists a doubt.", "r²SCAN+rVV10": 0.6, "HSE06-D3(BJ)": 0.69, "rev-vdW-DF2": 0.6, "RPBE": 1.11, "ωB97M-V on a cluster": 0.68}, {"member": "to *Si (a back bond)", "note": "Its own record lists a doubt.", "r²SCAN+rVV10": 0.8, "CCSD(T) on a cluster": 0.99, "HSE06-D3(BJ)": 0.84, "rev-vdW-DF2": 0.81, "RPBE": 1.27, "ωB97M-V on a cluster": 0.86}], "agreement": {"margin": 0.03, "all methods but RPBE and ωB97M-V on a cluster and CCSD(T) on a cluster": {"on_each_member's_sign": {"agree": 2, "disagree": 0}, "on_each_pair's_order": {"agree": 1, "disagree": 0}}, "all methods": {"on_each_member's_sign": {"agree": 2, "disagree": 0}, "on_each_pair's_order": {"agree": 1, "disagree": 0}}, "HSE06-D3(BJ) against r²SCAN+rVV10": {"on_each_member's_sign": {"agree": 2, "disagree": 0}, "on_each_pair's_order": {"agree": 1, "disagree": 0}, "mean_difference": 0.065, "mean_absolute_difference_as_percent_of_the_mean_size": 9.3, "mean_absolute_difference_in_changes_between_members_as_percent_of_their_mean_size": 25.0}, "rev-vdW-DF2 against r²SCAN+rVV10": {"on_each_member's_sign": {"agree": 2, "disagree": 0}, "on_each_pair's_order": {"agree": 1, "disagree": 0}, "mean_difference": 0.005, "mean_absolute_difference_as_percent_of_the_mean_size": 0.7, "mean_absolute_difference_in_changes_between_members_as_percent_of_their_mean_size": 5.0}, "RPBE against r²SCAN+rVV10": {"on_each_member's_sign": {"agree": 2, "disagree": 0}, "on_each_pair's_order": {"agree": 1, "disagree": 0}, "mean_difference": 0.49, "mean_absolute_difference_as_percent_of_the_mean_size": 70.0, "mean_absolute_difference_in_changes_between_members_as_percent_of_their_mean_size": 20.0}, "ωB97M-V on a cluster against r²SCAN+rVV10": {"on_each_member's_sign": {"agree": 2, "disagree": 0}, "on_each_pair's_order": {"agree": 1, "disagree": 0}, "mean_difference": 0.07, "mean_absolute_difference_as_percent_of_the_mean_size": 10.0, "mean_absolute_difference_in_changes_between_members_as_percent_of_their_mean_size": 10.0}}}, {"quantity": "the adsorption energy, in eV", "methods_and_checks": ["Plane-wave PAW DFT on slabs in VASP 6.6.1, with no zero-point terms. A learned potential proposed the structures, r²SCAN+rVV10 converged them, and any other method is a single point on those. Where 17 saddles from the same search were set against experiments, mostly for small molecules on silicon and metals, r²SCAN+rVV10's energy from the gas was off by 0.38 eV on average (70% of their mean size), and too low in 16. Against seven measured activation energies of eliminations from silanes, halodisilanes and germanes in the gas, r²SCAN+rVV10 with zero-point terms was off by 0.18 eV on average (8%), and missed our mark on the changes between like reactions (0.28 eV off, or about 100% of their mean size). On those molecules ωB97M-V (7%) and CCSD(T) (5%) met our marks. The highest step of one atom's removal didn't predict the measured activation energies of eight whole etches of Si and SiO₂, and missed our mark. Three of those, all by halogens or their atoms, had a stage for which no path to a stable product was found, and the other five were off by 0.8 eV on average (about 80%). These checks, and any counts of repeated searches, are from calculations in our DFT code, another code. The quickest 26 of 28 steps that were searched afresh in both codes had the same sort of outcome, though in one a search found only a part of the path. Their r²SCAN+rVV10 barriers and other energies differed by a mean 0.018 eV (under 2%), and by at most 0.05 eV but for two reaction energies (0.13 and 0.28 eV), whose searches probably found different products. The other 2 weren't compared. RPBE has no dispersion term, so can put a state that dispersion binds, as it does a large adsorbed molecule, far too high. The methods' agreement is therefore also counted without it. A value “on a cluster” is a hybrid's on the slab, corrected to the named method on a cluster that is cut from it, and so isn't independent of that hybrid's."], "members": [{"member": "to *Ge (a back bond)", "note": "Its own record lists a doubt.", "r²SCAN+rVV10": -0.51, "HSE06-D3(BJ)": -0.47, "rev-vdW-DF2": -0.47, "RPBE": -0.2, "ωB97M-V on a cluster": -0.46}, {"member": "to *Si (a back bond)", "note": "Its own record lists a doubt.", "r²SCAN+rVV10": -0.5, "CCSD(T) on a cluster": -0.43, "HSE06-D3(BJ)": -0.46, "rev-vdW-DF2": -0.47, "RPBE": -0.2, "ωB97M-V on a cluster": -0.44}], "agreement": {"margin": 0.03, "all methods but RPBE and ωB97M-V on a cluster and CCSD(T) on a cluster": {"on_each_member's_sign": {"agree": 2, "disagree": 0}, "on_each_pair's_order": {"agree": 0, "disagree": 0, "too_close_to_tell": 1}}, "all methods": {"on_each_member's_sign": {"agree": 2, "disagree": 0}, "on_each_pair's_order": {"agree": 0, "disagree": 0, "too_close_to_tell": 1}}, "HSE06-D3(BJ) against r²SCAN+rVV10": {"on_each_member's_sign": {"agree": 2, "disagree": 0}, "on_each_pair's_order": {"agree": 0, "disagree": 0, "too_close_to_tell": 1}, "mean_difference": 0.04, "mean_absolute_difference_as_percent_of_the_mean_size": 7.9, "mean_absolute_difference_in_changes_between_members_as_percent_of_their_mean_size": null}, "rev-vdW-DF2 against r²SCAN+rVV10": {"on_each_member's_sign": {"agree": 2, "disagree": 0}, "on_each_pair's_order": {"agree": 0, "disagree": 0, "too_close_to_tell": 1}, "mean_difference": 0.035, "mean_absolute_difference_as_percent_of_the_mean_size": 6.9, "mean_absolute_difference_in_changes_between_members_as_percent_of_their_mean_size": null}, "RPBE against r²SCAN+rVV10": {"on_each_member's_sign": {"agree": 2, "disagree": 0}, "on_each_pair's_order": {"agree": 0, "disagree": 0, "too_close_to_tell": 1}, "mean_difference": 0.305, "mean_absolute_difference_as_percent_of_the_mean_size": 60.4, "mean_absolute_difference_in_changes_between_members_as_percent_of_their_mean_size": null}, "ωB97M-V on a cluster against r²SCAN+rVV10": {"on_each_member's_sign": {"agree": 2, "disagree": 0}, "on_each_pair's_order": {"agree": 0, "disagree": 0, "too_close_to_tell": 1}, "mean_difference": 0.055, "mean_absolute_difference_as_percent_of_the_mean_size": 10.9, "mean_absolute_difference_in_changes_between_members_as_percent_of_their_mean_size": null}}}, {"quantity": "the reaction energy, in eV", "methods_and_checks": ["Plane-wave PAW DFT on slabs in VASP 6.6.1, with no zero-point terms. A learned potential proposed the structures, r²SCAN+rVV10 converged them, and any other method is a single point on those. Where 17 saddles from the same search were set against experiments, mostly for small molecules on silicon and metals, r²SCAN+rVV10's energy from the gas was off by 0.38 eV on average (70% of their mean size), and too low in 16. Against seven measured activation energies of eliminations from silanes, halodisilanes and germanes in the gas, r²SCAN+rVV10 with zero-point terms was off by 0.18 eV on average (8%), and missed our mark on the changes between like reactions (0.28 eV off, or about 100% of their mean size). On those molecules ωB97M-V (7%) and CCSD(T) (5%) met our marks. The highest step of one atom's removal didn't predict the measured activation energies of eight whole etches of Si and SiO₂, and missed our mark. Three of those, all by halogens or their atoms, had a stage for which no path to a stable product was found, and the other five were off by 0.8 eV on average (about 80%). These checks, and any counts of repeated searches, are from calculations in our DFT code, another code. The quickest 26 of 28 steps that were searched afresh in both codes had the same sort of outcome, though in one a search found only a part of the path. Their r²SCAN+rVV10 barriers and other energies differed by a mean 0.018 eV (under 2%), and by at most 0.05 eV but for two reaction energies (0.13 and 0.28 eV), whose searches probably found different products. The other 2 weren't compared. RPBE has no dispersion term, so can put a state that dispersion binds, as it does a large adsorbed molecule, far too high. The methods' agreement is therefore also counted without it. A value “on a cluster” is a hybrid's on the slab, corrected to the named method on a cluster that is cut from it, and so isn't independent of that hybrid's."], "members": [{"member": "to *Ge (a back bond)", "note": "Its own record lists a doubt.", "r²SCAN+rVV10": -0.69, "HSE06-D3(BJ)": -0.53, "rev-vdW-DF2": -0.52, "RPBE": -0.06, "ωB97M-V on a cluster": -0.72}, {"member": "to *Si (a back bond)", "note": "Its own record lists a doubt.", "r²SCAN+rVV10": -0.96, "CCSD(T) on a cluster": -0.94, "HSE06-D3(BJ)": -0.79, "rev-vdW-DF2": -0.82, "RPBE": -0.41, "ωB97M-V on a cluster": -1.02}], "agreement": {"margin": 0.03, "all methods but RPBE and ωB97M-V on a cluster and CCSD(T) on a cluster": {"on_each_member's_sign": {"agree": 2, "disagree": 0}, "on_each_pair's_order": {"agree": 1, "disagree": 0}}, "all methods": {"on_each_member's_sign": {"agree": 2, "disagree": 0}, "on_each_pair's_order": {"agree": 1, "disagree": 0}}, "HSE06-D3(BJ) against r²SCAN+rVV10": {"on_each_member's_sign": {"agree": 2, "disagree": 0}, "on_each_pair's_order": {"agree": 1, "disagree": 0}, "mean_difference": 0.165, "mean_absolute_difference_as_percent_of_the_mean_size": 20.0, "mean_absolute_difference_in_changes_between_members_as_percent_of_their_mean_size": 3.7}, "rev-vdW-DF2 against r²SCAN+rVV10": {"on_each_member's_sign": {"agree": 2, "disagree": 0}, "on_each_pair's_order": {"agree": 1, "disagree": 0}, "mean_difference": 0.155, "mean_absolute_difference_as_percent_of_the_mean_size": 18.8, "mean_absolute_difference_in_changes_between_members_as_percent_of_their_mean_size": 11.1}, "RPBE against r²SCAN+rVV10": {"on_each_member's_sign": {"agree": 2, "disagree": 0}, "on_each_pair's_order": {"agree": 1, "disagree": 0}, "mean_difference": 0.59, "mean_absolute_difference_as_percent_of_the_mean_size": 71.5, "mean_absolute_difference_in_changes_between_members_as_percent_of_their_mean_size": 29.6}, "ωB97M-V on a cluster against r²SCAN+rVV10": {"on_each_member's_sign": {"agree": 2, "disagree": 0}, "on_each_pair's_order": {"agree": 1, "disagree": 0}, "mean_difference": -0.045, "mean_absolute_difference_as_percent_of_the_mean_size": 5.5, "mean_absolute_difference_in_changes_between_members_as_percent_of_their_mean_size": 11.1}}}]}